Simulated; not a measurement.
{"formula": "Sr2Mg2Ag15", "space_group": "R-3m", "property": "electric field gradients and quadrupole couplings", "method": {"name": "r²SCAN", "program": "dft", "known_error": "In our tests on 74 crystals, 83 quadrupole couplings of various elements lay typically 10% from the measured ones, and within 25% four times in five, though small ones can be far off."}, "notes": ["The gradients are for atoms at rest. Vzz is the tensor's principal value of largest size. A coupling is the size of eQVzz/h, for the isotope's tabulated quadrupole moment Q (Stone, IAEA, INDC(NDS)-0833, 2021). A site's number counts its element's sites in the structure's order."], "caution": "Some of these results are doubtful; see the notes after them.", "structure": {"cell": {"a": 9.651, "c": 14.337}, "sites": [["Sr", "6c", 0, 0, 0.3491], ["Mg", "6c", 0, 0, 0.1021], ["Ag", "9d", 0.5, 0, 0.5], ["Ag", "18f", 0.2966, 0, 0], ["Ag", "18h", 0.1663, 0.8337, 0.1808]], "relaxed_in": "r²SCAN", "starting_structure": "a calculated one from the Alexandria database"}, "values": {"sites": {"Sr": {"Vzz_1e21_V_per_m2": 1.71, "asymmetry": 0.0, "isotope": "87Sr", "quadrupole_coupling_size_MHz": 12.6, "highest_NQR_line_MHz": 2.1}, "Mg": {"Vzz_1e21_V_per_m2": 0.52, "asymmetry": 0.0, "Vzz_axis": "along c (towards a neighbouring Mg)", "isotope": "25Mg", "quadrupole_coupling_size_MHz": 2.52, "highest_NQR_line_MHz": 0.755}, "Ag1": {"Vzz_1e21_V_per_m2": 6.08, "asymmetry": 0.68}, "Ag2": {"Vzz_1e21_V_per_m2": -6.46, "asymmetry": 0.02}, "Ag3": {"Vzz_1e21_V_per_m2": -8.16, "asymmetry": 0.54}}}, "ground_state": {"method": "r²SCAN", "program": "dft", "energy_above_hull_meV_per_atom": 35, "magnetic_order": "none"}, "notes_on_the_results": {"notes": ["At Mg, a coarser mesh of k-points changes the gradient by 12%.", "At Sr, Ag1, Ag2 and Ag3, a coarser mesh of k-points may change the gradient by up to a quarter, or by 0.04 × 10²¹ V/m² where it is small."]}, "run_times": {"this_property": ["r²SCAN single point with electric field gradients, 2 runs (19 atoms): 16 s (256 k-points) and 37 s (9×9×9 k-mesh) on 16 vCPUs (Intel Xeon)."]}}